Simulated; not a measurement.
{"step": "Rh(cod)(Cp)* → Rh(cod)* + (Cp)*", "covered_by": "NH*, 6 in the cell, or 3.8 a nm²", "abbreviations": {"cod": "1,5-cyclooctadiene, C8H12", "Cp": "cyclopentadienyl, C5H5"}, "face": "Rh(111)", "about": "Part of a network of reactions for the thermal atomic layer deposition of Rh on itself. The slab was cut from the crystal at rev-vdW-DF2's lattice (a = 3.811 Å), and is 6.6 Å thick, with its lowest 50% of atoms held. In rev-vdW-DF2's tests of this slab with Cl, CO and an adatom, a finer k-mesh than the energies' moved an energy of adsorption by up to 0.01 eV (0.6%), a wider cell (where the site was the same) by 0.04 eV (2.1%), and more held layers by 0.06 eV (3.0%), where the percentages are of those energies' mean size. The clean slab has no moment in rev-vdW-DF2, but r²SCAN+rVV10 has a magnetic state that is 3 meV an atom lower, which isn't used.", "method": "Plane-wave PAW DFT in our DFT code. rev-vdW-DF2 made the structures and vibrations, from starts that learned potentials proposed, and r²SCAN+rVV10, optB88-vdW and RPBE are single points on those structures. optB88-vdW is close kin to rev-vdW-DF2, so their agreement shows little. RPBE has no dispersion, so it binds large fragments too weakly, to the slab and to each other. A star marks what is adsorbed. Energies are electronic, with no zero-point energy unless they say so. PET-MAD ran with D3 dispersion. The slab is Rh100, with its lowest 50 atoms held, in a cell of 1.57 nm² by 27.5 Å, with a dipole correction. Its k-mesh is 2×2 shifted for structures and 3×3 for energies, which are extrapolated from a Gaussian smearing of 0.2 eV. Each energy had a search for lower electronic states. rev-vdW-DF2's also tested for a magnet, and the other methods have spin only where it found one. In a bond or a structure the slab's atoms are marked (s) and the layer's (l), and z is from the slab's highest atom under the layer alone. Atoms count as bonded within 1.22 times the sum of their covalent radii plus 0.1 Å, and hollows of different stacking aren't told apart. Wavenumbers are with the slab held still, so by the reduced mass the stretch of a bond to one of its atoms is too low, by up to about half where that atom is much the lighter. The layer is held still too, so the stretch of a heavy atom's bond to one of its light atoms can be several times too low. The layer's copies are spectators, and whatever the equation names is added to them. Every structure has that same count, which stay whole on the slab but are arranged anew, and its energy is taken against the layer alone, as its own search arranged it, which needn't be the lowest way. What is added can squeeze the spectators into the rest of a small cell, which can cost more than on a wide face at this coverage. Only a metal atom that is added, bare or in a complex, may bond to spectators, and not if one of its ligands is their like. Any other bond to one counts as another species, and so as another step. Whether such a layer would form, or last at a process's temperature, isn't tested here. Each reactant and product is at its lowest found, in a cell of its own with the whole layer. But Rh(cod)(Cp)* was sought by landing the free molecule, so a lower form may lie behind a barrier. A path may pass through such a form, and the values still count from the given one.", "the_layer_alone_in_rev-vdW-DF2": {"copies_by_their_bonds": {"N to 3 Rh": 6}}, "search": "The learned potential PET-MAD began 32 scans, tried tops in 96 further arrangements of the spectators, and refined the lowest. DFT tried 5 of its lowest paths, and a lower one may exist. Moves between sites, of the spectators too, are taken to be faster than the step.", "known_errors": ["Against 15 barriers of small molecules on Ru, Rh, Ir and NiAl, derived from measurements (three are those of functionals that match molecular beams, one of them RPBE), the mean absolute error was 0.41 eV (46% of the mean size) in rev-vdW-DF2, 0.50 (55%) in r²SCAN+rVV10, 0.35 (39%) in optB88-vdW and 0.16 (18%) in RPBE. On average rev-vdW-DF2 put the 7 from the gas 0.56 eV (77%) too low, the 5 splittings on the surface 0.29 eV (31%) too low and the 3 recombinations 0.28 eV (22%) too high. In rev-vdW-DF2, 29 differences between them of over 0.2 eV (0.87 on average) were 58% off, and 86% had the right sign. So rev-vdW-DF2 missed our pass mark (0.2 eV and 25%, with differences under 50% off and 85% right in sign). RPBE met it. Trends between faces are barely tested. No measured case had a halogen, a precursor or a large ligand, or was on Mo or a silicide.", "In all 26 whole reactions that were checked against tabulated enthalpies (of metal halides, carbonyls and RuO₄), all four methods put the way from the gaseous precursor to the film too far uphill, by a mean 1.6 to 1.9 eV a molecule (47% to 57% of the mean size). Their spread doesn't show this error, and how it's shared among the steps is unknown.", "That check is of clean faces. Among spectators only two values were checked, water's binding among O on Ru and CO's barrier to burning among O on Rh (with 0.44 of a layer, against the measured 0.5), and the mean absolute error was 0.18 eV (20% of the mean size) in rev-vdW-DF2, 0.33 (37%) in r²SCAN+rVV10, 0.18 (21%) in optB88-vdW and 0.27 (30%) in RPBE. These are too few for a pass.", "A lower arrangement may exist. A fragment that is no step's reactant has seldom had such a start.", "Of 161 random states and tops on covered faces, a search twice as long from another seed found one lower by over 0.1 eV for 29 (18%), by 1.12 eV at most, and only a higher one for 25. It found one for 1 of the 2 that had none.", "In 14 random cases with no spin in the narrower cells, VASP's r²SCAN+rVV10 gave the saddles' heights over their two ends within 0.008 eV of this program's on average (1.0% of their mean size), and 0.04 eV at worst."], "outcome": "On the lowest proposed path DFT couldn't converge this step's saddle, so the barrier is only an estimate, which may be too high or too low. The top is no stationary point: DFT relaxed it with its reacting coordinates held where PET-MAD's path was highest, and with springs on any other bond within the adsorbate that was about to part. Its distances from the slab were held too, as a first relaxation slid away from that point or was otherwise unsound. ", "in_rev-vdW-DF2": {"apart": {"Rh(cod)(Cp)*": "no bond to the slab"}, "at_the_top": {"bonds_to_the_slab_Å": {"C22–Rh(s)": [2.18], "C24–Rh(s)": [2.22], "C26–Rh(s)": [2.18], "C28–Rh(s)": [2.14], "C30–Rh(s)": [2.18]}, "own_bonds_Å": {"Rh1–C2": 2.07, "Rh1–C4": 2.09, "C2–C4": 1.42, "C4–C6": 1.51, "C6–C9": 1.55, "Rh1–C12": 2.11, "C9–C12": 1.52, "Rh1–C14": 2.11, "C12–C14": 1.42, "C14–C16": 1.52, "C2–C19": 1.52, "C16–C19": 1.55, "Rh1–C24": 2.46, "C22–C24": 1.47, "Rh1–C26": 2.46, "C24–C26": 1.46, "C26–C28": 1.48, "C22–C30": 1.44, "C28–C30": 1.48}, "bader_charge_e": -0.07, "bader_charges_e": {"Rh1": 0.38, "C2": -0.07, "C4": -0.07, "C6": 0.05, "C9": 0.05, "C12": -0.07, "C14": -0.07, "C16": 0.05, "C19": 0.05, "C22": -0.1, "C24": -0.2, "C26": -0.17, "C28": -0.09, "C30": -0.09}, "work_function_eV": {"the_layer_alone": 4.21, "with_it": 3.37}, "wavenumbers_cm-1": "50i 15 28 33 40 57 117 127 139 161 170 238 259 291 325 338 351 371 393 447 466 493 503 531 571 658 668 688 716 727 751 757 758 766 799 802 804 848 852 861 867 906 907 911 943 955 963 971 984 989 1020 1056 1062 1135 1150 1165 1190 1202 1206 1208 1241 1266 1277 1280 1306 1308 1310 1333 1341 1343 1414 1423 1437 1443 1443 1465 2899 2904 2947 2955 2958 2961 2974 2982 2991 2997 3004 3012 3013 3020 3030 3076 3092", "to_the_nearest_spectators_Å": ["H27–N(l) 2.92", "H25–N(l) 2.96", "H29–N(l) 3.08"]}}, "notes": ["Rh(cod)(Cp)* is bound differently on the clean face (C to 1 Rh (×5)), so the two faces' values are of unlike states.", "The clean face's top is no saddle.", "In RPBE the reactant lies above the free molecule at this structure, so barriers and rates from that state mean little there."], "doubts": ["The barrier to getting through the layer from the gas has no estimate here, and may be what limits this step."], "run_times": ["a search for a fragment's layers with the learned potential PET-MAD (162 atoms): 2,649 s on 16 vCPUs (AMD EPYC).", "anneals by molecular dynamics, and relaxations with a learned potential, and not DFT (112 atoms): 134 s on one shared H100.", "relaxations with a learned potential, and not DFT (112 atoms): 1 s on one shared H100.", "rev-vdW-DF2 relaxation of a slab in our DFT code, 4 runs (112 atoms): 78 to 91 s each on 16 vCPUs (AMD EPYC).", "rev-vdW-DF2 single point on a slab in our DFT code, with a search for lower electronic states, 4 runs (112 to 143 atoms): 47 to 1,241 s each on 16 vCPUs (AMD EPYC).", "a search for a fragment's poses with the learned potential PET-MAD (131 atoms): 1,422 s on 16 vCPUs (AMD EPYC).", "a search for a step's saddles with the learned potential PET-MAD, 2 runs (131 to 143 atoms): 4,294 to 5,953 s each on 16 vCPUs (AMD EPYC).", "a search for a fragment's poses among spectators with the learned potential PET-MAD (143 atoms): 599 s on 16 vCPUs (Intel Xeon).", "rev-vdW-DF2 search for a saddle and its ends in our DFT code, with the learned potential PET-MAD choosing the steps (143 atoms): 9,439 s on 16 vCPUs (AMD EPYC).", "r²SCAN+rVV10 single point on a slab in our DFT code, with a search for lower electronic states, 2 runs (112 to 143 atoms): 288 to 546 s each on 16 vCPUs (AMD EPYC).", "optB88-vdW single point on a slab in our DFT code, with a search for lower electronic states, 2 runs (112 to 143 atoms): 104 to 162 s each on 16 vCPUs (AMD EPYC).", "RPBE single point on a slab in our DFT code, with a search for lower electronic states, 2 runs (112 to 143 atoms): 91 to 228 s each on 16 vCPUs (AMD EPYC, Intel Xeon).", "rev-vdW-DF2 relaxation of a held top in our DFT code, with the learned potential PET-MAD choosing the steps (143 atoms): 196 s on 16 vCPUs (AMD EPYC).", "rev-vdW-DF2 force constants of an adsorbate by finite differences in our DFT code, 6 runs (143 atoms): 1,189 to 5,042 s each on 16 vCPUs (AMD EPYC, Intel Xeon)."]}